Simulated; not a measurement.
{"material": "amorphous Ge₇Se₅₃Te₄₀", "family": "infrared chalcogenide glasses", "design": {"base": "Se", "second": "Te", "second_percent": 40, "third": "Ge", "third_percent": 7, "fourth": null, "fourth_percent": 0}, "nominal_atomic_percent": {"Ge": 7.0, "Se": 53.0, "Te": 40.0}, "method": "One cell of this glass. A learned potential (a NEP) made a melt of about 100 atoms at 1400 K. The DFT code then cooled it on r²SCAN+rVV10's own forces, from 1200 to 300 K at 14 K/ps under 0.3 GPa, at Γ, with large-core PAW datasets, a cutoff of 300 eV, a smearing of 0.15 eV, steps of 10 fs and a loose convergence of the electrons. It then relaxed the atoms and the volume at 0 K, with its usual datasets. One cell's values scatter about the glass's. The load was chosen to bring six trial glasses near their measured densities when a learned potential cooled them. So fast a quench leaves more disorder than a real glass has, and the composition may really crystallise or unmix. The DFT code calculated the cells in r²SCAN+rVV10 at Γ, without spin. A cell counts as relaxed if no force is over 0.15 eV/Å. A learned potential proposes how the ions follow a strain or a field, and directions in which it slides are pinned. That can leave one cell's modulus a fifth too high. The moduli are Voigt's averages, an upper bound. Neighbours are counted within 0.4 Å of the sum of their covalent radii but not across four-membered rings, and their means are over the atoms. The mean bond length averages each kind of bond's median. The formation energy is from the elements' crystals, in the same build and at the same cutoff but on their own k-meshes, with no correction. The electrons' responses are plain r²SCAN's. ε∞ and the Born charges are by perturbation theory, on a shifted 2×2×2 mesh. The spectrum is the DFT code's, of independent electrons on a 2×2×2 mesh, with the empty bands raised by HSE06's shift. Tauc's line is fitted where α is 100,000 to 400,000 per cm. The index is at 1550 nm, from that spectrum alone. The index leaves out the defects' absorption, below the Tauc gap or under 0.25 eV in r²SCAN. From that cut up to the foot of the range of Tauc's fit, or to 0.2 eV above the cut if that is higher, ε₂ is capped by a curve of Tauc's form, (1 − cut/E)², which is scaled to meet the spectrum there, so that ε₂ falls to zero with no step. That shape is a choice. The cut, and the share of ε₂ that the cap keeps, are the whole glass's. A nearly gapless cell's index can be a fifth from the others'. In plain r²SCAN this cell's gap is 0.75 eV at Γ, but 0.58 eV on the spectrum's mesh, so a gap at Γ overstates its band gap.", "check_against_measurements": "None of these values has been checked against measurements.", "atoms_in_the_cell": {"Ge": 7, "Se": 53, "Te": 40}, "density_g_per_cm3": 4.983, "youngs_modulus_gpa": null, "mean_coordination": 2.24, "mean_bond_length_angstrom": 2.556, "formation_energy_ev_per_atom": 0.044, "static_dielectric_constant": 19.039, "refractive_index": 3.523, "tauc_gap_ev": 0.923, "bulk_modulus_gpa": null, "shear_modulus_gpa": null, "electronic_dielectric_constant": 11.603, "hse06_gap_between_levels_at_gamma_ev": 1.119, "failures": [], "structure_relaxed_by_dft": {"cubic_cell_side_angstrom": 14.836, "positions_angstrom": {"Ge": [[4.926, 13.4, 3.806], [13.708, 10.928, 5.841], [10.938, 12.414, 7.945], [11.812, 8.811, 10.891], [0.771, 5.078, 10.997], [4.245, 8.451, 9.577], [12.802, 12.331, 2.826]], "Se": [[6.941, 5.133, 8.777], [4.783, 10.302, 11.019], [0.643, 12.181, 4.973], [10.438, 3.802, 1.02], [12.846, 0.198, 14.785], [11.035, 7.197, 12.425], [3.068, 2.19, 3.207], [11.588, 11.033, 11.691], [11.105, 12.807, 1.224], [8.613, 2.206, 5.244], [6.292, 8.282, 8.362], [14.382, 10.914, 14.298], [5.608, 13.885, 1.592], [6.485, 2.34, 2.156], [13.639, 5.76, 14.329], [6.863, 13.813, 5.188], [12.355, 2.193, 5.324], [13.152, 11.538, 8.09], [9.448, 11.21, 1.862], [12.013, 3.561, 11.363], [2.885, 4.906, 9.776], [4.477, 6.247, 5.268], [10.57, 8.595, 8.801], [10.684, 14.074, 9.636], [0.596, 7.31, 11.923], [0.069, 8.867, 5.773], [3.997, 0.58, 8.707], [4.455, 11.088, 3.767], [7.984, 2.567, 12.581], [5.406, 1.947, 7.363], [5.886, 4.406, 5.141], [2.371, 8.724, 8.267], [11.803, 10.828, 4.428], [7.933, 4.999, 12.894], [11.118, 0.087, 13.133], [9.795, 6.043, 0.757], [13.682, 14.296, 3.912], [4.317, 1.67, 14.419], [7.151, 4.355, 3.086], [0.379, 1.294, 7.262], [1.626, 14.38, 14.023], [10.703, 2.778, 9.658], [10.164, 7.293, 2.703], [1.012, 2.096, 1.954], [0.495, 7.603, 2.346], [13.851, 0.852, 10.798], [0.872, 14.654, 1.461], [2.476, 8.879, 1.981], [4.203, 6.464, 10.941], [10.575, 13.632, 5.934], [0.704, 5.597, 7.406], [2.464, 5.698, 4.191], [8.032, 7.529, 3.754]], "Te": [[3.075, 0.194, 4.811], [4.217, 1.096, 11.914], [13.403, 5.626, 3.806], [5.662, 13.594, 12.122], [4.329, 7.178, 1.51], [13.418, 6.899, 6.402], [1.499, 1.254, 9.518], [0.811, 3.32, 12.91], [6.362, 10.531, 0.006], [14.29, 8.606, 10.066], [11.176, 4.357, 4.82], [9.122, 10.676, 8.704], [5.161, 8.232, 13.931], [2.139, 5.153, 14.555], [1.528, 12.426, 11.005], [9.178, 10.894, 12.58], [3.483, 12.97, 7.412], [0.265, 11.437, 1.905], [4.122, 12.264, 14.804], [5.886, 9.562, 6.12], [4.684, 4.156, 14.072], [9.079, 7.594, 6.074], [9.786, 9.453, 0.012], [13.56, 4.556, 9.476], [2.722, 10.434, 12.55], [7.118, 2.571, 9.183], [9.258, 0.66, 7.28], [12.656, 0.817, 8.649], [1.457, 3.833, 5.727], [8.004, 0.506, 3.388], [8.989, 6.269, 11.014], [8.966, 0.879, 14.208], [13.027, 3.899, 1.203], [6.196, 12.275, 7.857], [7.184, 14.089, 9.821], [13.42, 7.999, 0.707], [9.132, 5.124, 7.327], [14.393, 13.201, 12.996], [11.969, 1.164, 2.958], [3.156, 10.251, 6.075]]}}, "notes_on_the_results": {"why_null": "Values of youngs_modulus_gpa, bulk_modulus_gpa and shear_modulus_gpa that aren't known to be sound are left out."}, "run_times": ["melt and quench on a learned NEP in LAMMPS, and an anneal on PET-MAD-S 1.6, of which only 4 hot melts are used here, 6 runs (100 atoms): 977 to 1,193 s each on 4 vCPUs (AMD EPYC).", "r²SCAN+rVV10 dynamics in the DFT code, for one of a quench's four stages, 16 runs (100 atoms): 188 to 284 s each on one H100.", "r²SCAN+rVV10 relaxation, 4 runs (100 atoms): 148 to 220 s each on 8 vCPUs (AMD EPYC).", "r²SCAN optical spectrum and HSE06 levels in the DFT code, 4 runs (100 atoms): 137 to 565 s each on 16 vCPUs (AMD EPYC, Intel Xeon).", "r²SCAN+rVV10 elastic constants in the DFT code, with the ions' moves proposed by the learned potential PET-MAD-S 1.6, 4 runs (100 atoms): 246 to 605 s each on 16 vCPUs (AMD EPYC, Intel Xeon).", "r²SCAN response to a field in the DFT code, 4 runs (100 atoms): 22 to 28 s each on one H100.", "r²SCAN+rVV10 force constants in the DFT code, along moves proposed by the learned potential PET-MAD-S 1.6, 4 runs (100 atoms): 118 to 205 s each on 16 vCPUs (AMD EPYC, Intel Xeon)."]}